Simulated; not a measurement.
{"formula": "Sr4As", "space_group": "Pm-3m", "property": "Bader charges", "method": {"name": "r²SCAN+rVV10, with Bader's analysis of the density", "program": "our DFT code", "known_error": "In our tests on over 100 crystals, our DFT code's and VASP's mean charges of an element differed by 0.01 e in the median, and by about 0.3 e at most, in perchlorates, where our DFT code's match a calculation with all the electrons."}, "notes": ["Sites are numbered by element in the order of the structure's list, and are given only where an element's atoms differ by 0.05 e or more.", "A Bader charge is not an oxidation state: in a salt it's usually smaller, and in an alloy it also counts how the atoms share the space.", "Our own script averages the atoms' charges, and gives any maximum of the density on a bond between two like atoms of a non-metal or metalloid to those atoms.", "Electrons between the atoms, as in an electride, count as an atom's unless the density has a maximum there."], "caution": "The crystal's structure or ground state is in some doubt; see the notes after the results.", "values": {"mean_charges_e": {"Sr": 0.56, "As": -2.22}, "charges_of_unlike_sites_e": {"Sr1": -1.25, "Sr2": 1.16}, "mean_basin_volumes_Å3": {"Sr": 45.7, "As": 52.1}}, "structure": {"cell": {"a": 6.17}, "sites": [["Sr", "1a", 0, 0, 0], ["Sr", "3c", 0, 0.5, 0.5], ["As", "1b", 0.5, 0.5, 0.5]], "relaxed_in": "r²SCAN+rVV10", "starting_structure": "a calculated one from the Alexandria database"}, "ground_state": {"method": "r²SCAN+rVV10", "program": "our DFT code", "energy_above_hull_meV_per_atom": 115, "magnetic_order": "ferromagnetic", "kind_of_order_is_decided_in_this_method": false}, "notes_on_the_results": {"notes": ["The remaining notes are on the crystal's structure and ground state.", "The magnetic order is undecided, since the lowest states are too close to rank with confidence. DFT often gives a metal weak moments that the real one lacks, so this one's may not be real."]}, "run_times": {"this_property": ["Our DFT code, r²SCAN+rVV10 single point with Bader charges (5 atoms, 8×8×8 k-mesh, spin-polarised): 83 s on 4 vCPUs (Intel Xeon)."]}}